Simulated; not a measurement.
{"formula": "SnW(PO4)2", "space_group": "C2/m", "property": "band gap", "method": {"name": "HSE06, without phonons or spin–orbit coupling", "program": "dft", "known_error": "In our one test on a magnet of a 4d or 5d metal HSE06's gap was about 2 eV wider than the measured one, and in 44 magnetic insulators of 3d metals it missed by 0.7 eV on average."}, "notes": ["Those differ slightly, which adds to the error of any difference between the runs, and can by itself fail a check.", "Whether the gap is direct is judged in the zone of the magnetic cell, which is twice as large as the crystal's primitive cell and folds its bands.", "Spin–orbit coupling, which is left out, may change this gap.", "An atomic sphere holds only a third to three quarters of a 4d or 5d ion's spin.", "The remaining notes are on the crystal's structure and ground state.", "The gap in r²SCAN+U may be too narrow, but a U on Mo or W can also open a gap in a crystal that is really a metal.", "The magnetic orders were compared without spin–orbit coupling, which is strong on W, and can change which is lowest.", "r²SCAN+U can choose the wrong magnetic order, or give one to a crystal that really has none."], "caution": "Some of these results are doubtful; see the notes after them.", "values": {"band_gap_eV": 1.82, "gap_type": "indirect, but nearly direct", "least_direct_gap_eV": 1.83, "band_gap_with_spin_orbit_eV": null, "sizes_of_the_largest_moments_within_atomic_spheres_μB": {"W": 0.9}}, "structure": {"cell": {"a": 8.071, "b": 5.328, "c": 7.459, "beta": 92.21}, "sites": [["Sn", "2a", 0, 0, 0], ["W", "2c", 0, 0, 0.5], ["P", "4i", 0.364, 0, 0.7217], ["O", "4i", 0.24, 0, 0.5588], ["O", "4i", 0.2903, 0, 0.9039], ["O", "8j", 0.0269, 0.2614, 0.2983]], "relaxed_in": "r²SCAN+U (U = 3 eV on W)", "starting_structure": "a calculated one from the Alexandria database"}, "ground_state": {"method": "r²SCAN+U", "program": "dft", "energy_above_hull_meV_per_atom": 39, "band_gap_eV": 2.01, "band_gap_with_spin_orbit_eV": 2.05, "magnetic_order": "antiferromagnetic"}, "notes_on_the_results": {"notes": ["HSE06 can hold up moments and open a false gap in a compound of a 4d or 5d metal that is really a metal, as many ruthenates and molybdates are.", "HSE06 with spin–orbit coupling isn't set up here for magnets. The change that the coupling makes in r²SCAN+U would leave a gap of 1.86 eV, but what it does to this partly filled shell there needn't hold in HSE06.", "The remaining notes are on the crystal's structure and ground state.", "The lowest calculated mixture of competing phases rests on the fitted energy of W, with which that metal's compounds are usually off by 0.1 eV for each of its atoms, and seldom by over 0.3. Alloys and other metal-rich compounds of W are left out in r²SCAN+U, and one of them might lower the mixture."]}, "run_times": {"this_property": ["HSE06 single point (24 atoms, 32 k-points, spin-polarised): 50 s on 16 vCPUs (AMD EPYC).", "PBEsol+U single point, 2 runs (24 atoms, 12 k-points, spin-polarised): 10 to 12 s each on 4 vCPUs (AMD EPYC).", "PBEsol+U search for the lowest filling of the orbitals (24 atoms, 12 k-points, spin-polarised, light settings): 54 s on 4 vCPUs (AMD EPYC).", "HSE06 single point (24 atoms, 32 k-points, spin-polarised): 7.2 min on 16 vCPUs (AMD EPYC).", "Together these used 2.2 vCPU-hours."]}}